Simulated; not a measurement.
{"formula": "Ir3Ga5", "space_group": "P-4n2", "property": "electric field gradients and quadrupole couplings", "method": {"name": "r²SCAN", "program": "dft", "known_error": "These runs use's own PAW data, which differ from the ground state's."}, "notes": ["The gradients are for atoms at rest. Vzz is the tensor's principal value of largest size. A coupling is the size of eQVzz/h, for the isotope's tabulated quadrupole moment Q (Stone, IAEA, INDC(NDS)-0833, 2021). A site's number counts its element's sites in the structure's order.", "Spin–orbit coupling is left out, which can move the gradients at and beside Ir. In our tests it moved some heavy elements' by next to nothing, and Bi's in Bi₂Se₃ by over half."], "caution": "Some of these results are doubtful; see the notes after them.", "structure": {"cell": {"a": 5.828, "c": 14.205}, "sites": [["Ir", "2a", 0, 0, 0], ["Ir", "2c", 0, 0.5, 0.25], ["Ir", "4e", 0, 0, 0.327], ["Ir", "4h", 0, 0.5, 0.5859], ["Ga", "4f", 0.332, 0.168, 0.25], ["Ga", "8i", 0.1494, 0.2721, 0.4468], ["Ga", "8i", 0.1559, 0.8085, 0.153]], "relaxed_in": "r²SCAN", "starting_structure": "a calculated one from the Materials Project"}, "values": {"sites": {"Ir1": {"Vzz_1e21_V_per_m2": -12.1, "asymmetry": 0.0, "Vzz_axis": "along c", "isotope": "191Ir", "quadrupole_coupling_size_MHz": 239, "highest_NQR_line_MHz": 120}, "Ir2": {"Vzz_1e21_V_per_m2": 10.3, "asymmetry": 0.19, "Vzz_axis": "at right angles to c", "isotope": "191Ir", "quadrupole_coupling_size_MHz": 202, "highest_NQR_line_MHz": 102}, "Ir3": {"Vzz_1e21_V_per_m2": 9.91, "asymmetry": 0.54, "Vzz_axis": "at right angles to c (towards a neighbouring Ga)", "isotope": "191Ir", "quadrupole_coupling_size_MHz": 195, "highest_NQR_line_MHz": 102}, "Ir4": {"Vzz_1e21_V_per_m2": -10.1, "asymmetry": 0.63, "Vzz_axis": "along c", "isotope": "191Ir", "quadrupole_coupling_size_MHz": 200, "highest_NQR_line_MHz": 106}, "Ga1": {"Vzz_1e21_V_per_m2": -12.3, "asymmetry": 0.18, "isotope": "69Ga", "quadrupole_coupling_size_MHz": 50.7, "highest_NQR_line_MHz": 25.5}, "Ga2": {"Vzz_1e21_V_per_m2": 14.0, "asymmetry": 0.9, "isotope": "69Ga", "quadrupole_coupling_size_MHz": 57.7, "highest_NQR_line_MHz": 32.5}, "Ga3": {"Vzz_1e21_V_per_m2": -12.2, "asymmetry": 0.59, "isotope": "69Ga", "quadrupole_coupling_size_MHz": 50.2, "highest_NQR_line_MHz": 26.6}}}, "ground_state": {"method": "r²SCAN", "program": "dft", "energy_above_hull_meV_per_atom": 0, "magnetic_order": "none"}, "notes_on_the_results": {"notes": ["By Löwdin's projections in the DFT code, Ir1's d orbitals hold 8.10 electrons, and dxy + dx²−y² − (dxz + dyz)/2 − dz² is +0.02, with z along the axis of Vzz; Ir2's d orbitals hold 8.10 electrons, and dxy + dx²−y² − (dxz + dyz)/2 − dz² is +0.01, with z along the axis of Vzz; Ir4's d orbitals hold 8.10 electrons, and dxy + dx²−y² − (dxz + dyz)/2 − dz² is 0.00, with z along the axis of Vzz. These counts move charge from anions to cations, so they compare only between sites with like neighbours, and to about 0.03 electron. A positive imbalance makes Vzz more positive, but uneven p orbitals, which aren't counted, often outweigh it.", "The gradient at Ir1, Ir2, Ir3 and Ir4 is less sure than the known error says.", "At Ga1, Ga2 and Ga3, a coarser mesh of k-points may change the gradient by up to a quarter, or by 0.04 × 10²¹ V/m² where it is small.", "Where the asymmetry is near 1, Vzz's sign and axis say little.", "The remaining notes are on the crystal's structure and ground state.", "The ground state's bands, in r²SCAN, touch or overlap only slightly, and that functional can close a real gap."]}, "run_times": {"this_property": ["r²SCAN single point with electric field gradients (32 atoms, 200 k-points): 4.3 min on 4 vCPUs (Intel Xeon).", "r²SCAN single point with electric field gradients on a coarser k-mesh as a check (32 atoms, 100 k-points): 1.8 min on 4 vCPUs (Intel Xeon).", "r²SCAN single point (32 atoms, 196 k-points): 86 s on 16 vCPUs (Intel Xeon).", "Together these used 48 vCPU-minutes."]}}